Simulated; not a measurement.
{"formula": "RhPd6Ag", "space_group": "P4/mmm", "property": "Bader charges", "method": {"name": "r²SCAN, with Bader's analysis of the density", "program": "our DFT code", "known_error": "In our tests on over 100 crystals, our DFT code's and VASP's mean charges of an element differed by 0.01 e in the median, and by about 0.3 e at most, in perchlorates, where our DFT code's match a calculation with all the electrons."}, "notes": ["A Bader charge is not an oxidation state: in a salt it's usually smaller, and in an alloy it also counts how the atoms share the space.", "Our own script averages the atoms' charges, and gives any maximum of the density on a bond between two like atoms of a non-metal or metalloid to those atoms.", "Electrons between the atoms, as in an electride, count as an atom's unless the density has a maximum there.", "The remaining notes are on the crystal's structure and ground state.", "r²SCAN can give a metal moments that are too large, or that the real one lacks, and can choose the wrong order."], "caution": "The crystal's structure or ground state is in some doubt; see the notes after the results.", "structure": {"cell": {"a": 3.926, "c": 7.85}, "sites": [["Rh", "1a", 0, 0, 0], ["Pd", "1c", 0.5, 0.5, 0], ["Pd", "1d", 0.5, 0.5, 0.5], ["Pd", "4i", 0, 0.5, 0.2434], ["Ag", "1b", 0, 0, 0.5]], "relaxed_in": "r²SCAN", "starting_structure": "a calculated one from the Alexandria database"}, "values": {"mean_charges_e": {"Rh": 0.16, "Pd": -0.05, "Ag": 0.13}, "mean_basin_volumes_Å3": {"Rh": 14.8, "Pd": 15.2, "Ag": 15.0}}, "ground_state": {"method": "r²SCAN", "program": "our DFT code", "energy_above_hull_meV_per_atom": 38, "magnetic_order": "ferromagnetic"}, "notes_on_the_results": {"notes": ["The remaining notes are on the crystal's structure and ground state.", "The ground state leaves out spin–orbit coupling, which is strong on Rh, and can change or remove the moments, and with them the order and any gap."]}, "run_times": {"this_property": ["Our DFT code, r²SCAN single point with Bader charges (8 atoms, 784 k-points, spin-polarised): 75 s on 4 vCPUs (AMD EPYC)."]}}